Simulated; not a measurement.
{"film": "amorphous Ga–Zn oxide (Ga:Zn = 1:5)", "defect": "one added O", "series": "Added O atoms in amorphous Ga–Zn oxide (Ga:Zn = 1:5), from site to site", "method": "Plane-wave PAW DFT in our DFT code, at the one k-point (¼, ¼, ¼) and at the film's own fixed lattice. r²SCAN found the structures, with the middle of a smooth cutoff at 330 eV in the searches and then at 540 eV. HSE06, DD-PBE0 and HISS are single points at those structures, at 510 eV. DD-PBE0 has 1/ε∞ = 0.288 of exact exchange, by the film's calculated ε∞, and HISS is a double range-separated hybrid. An even number of electrons was relaxed without spin, and then tested for a lower magnetic state in r²SCAN, but in the hybrids only at a peroxide's saddles with a narrow gap. \"HSE06, relaxed\" is no single point, but has each structure converged again in HSE06. At each charge DFT relaxed starting structures about the site. Where a first round of those gave a form of the wanted sort, with an even number of electrons, a learned potential proposed more. The lowest form of that sort was taken, which needn't be the lowest in the cell. Where hops were searched, it then settled, step by step, into any lower minimum that it reaches with its charge kept, either over less than 0.2 eV or, if that minimum is no hop away, by a way no higher than its lowest hop. The film wasn't annealed about it. At −2 the added O is an oxide ion like the rest, and is taken to be the one that is left over when all O are matched to the perfect film's sites by the least movement. At 0 two O are bonded, as a peroxide. The first starts lay within about 3.5 Å of the chosen O, and were followed wherever they relaxed to. The charge −1, which has one hole within 4.2 Å of the added O, was searched from their forms. A single hole counts as trapped if two atoms have at least 0.45 of its spin in r²SCAN, by Hirshfeld's moments. r²SCAN tends to spread a hole, and to distort the film too little about it. It may find none where a hybrid would, and the hybrids' single points may bind one too weakly. That, or a missed form, would make the correlation energy U too low. So a hole was also relaxed in HSE06 directly, with the metals pushed back from one O near the defect, and the spin set there. It began from r²SCAN's lowest minimum, or from the form with no hole, and r²SCAN's starts may include its result. In \"HSE06, relaxed\", levels and comparisons between sites take the lower of the two forms, unless that hole went over 4.2 Å away. Where it's over 0.1 eV the lower, those comparisons leave out the other methods' values that involve this charge, as a film's means always do. They leave out those values in every method where HSE06's hole didn't stay at the defect, and r²SCAN's lies over 0.2 eV above one that spread or went elsewhere. A formation energy has the Fermi level at the same method's conduction edge, counts O from ½O₂ at rest, and has Kumagai and Oba's correction for a charge's images. A level (q/q′) is the Fermi level at which those charges' lowest forms tie. Unless they say otherwise, levels are counted from the same method's conduction edge in the perfect cell, with its atoms at rest, so a positive one is in the band. The valence edge is that cell's highest filled level, and a level under it means that the holes would rather be in the band. Two charges' forms may lie at different places, and what is calculated from both then includes the energy of that move. The edges are from a 2×2×2 mesh through Γ. Electrons that spread over more than a quarter of the atoms are the band's, and give no value. Atoms' charges and spins, lengths and harmonic wavenumbers are r²SCAN's, the last with all but the defect's own atoms held. A free energy adds the ideal gases, those atoms' modes and an O₂'s spin states, less the chosen O's three modes for each O of the film that those atoms include or replace, and no other change in the film's vibrations or edges. To see whether the glass itself had relaxed, each of r²SCAN's forms was undone and relaxed, which can miss a gain. A form one hop away wasn't, and may include one. It's the end of a hop that was recorded, and others may end lower. In, Ga and Zn count as bonded to O, F or N within 2.65, 2.35 and 2.5 Å, and to Cl within 0.35 more. Two anions are bonded within 2.1 Å, or 2.3 with Cl. A metal's count of O leaves out an added O₂. Its bond to O is broken or made if it passes that length by 0.15 Å on both sides. Coordinates are in Å from the middle of the defect's anions, or from the O that has most of a lone hole, as are a form's distances to the chosen site and to other forms. The film's change leaves out any atom that is added or taken out, with its bonds.", "film's_making": "The film is modelled by 7 cubic, periodic and stoichiometric cells of 150 atoms, with no surface and no hydrogen of their own. A learned potential cooled each from a melt, at 30 K/ps from 1,900 to 700 K, at no pressure. Most compositions were cooled more slowly, but those like this one then tend to crystallise. 1 more of this film's cells was dropped for beginning to crystallise. r²SCAN relaxed the cells to zero pressure, though a cube keeps a shear stress of about 1 GPa, and aged them: it put a vacancy (neutral, and +2) or a proton at each O, or a hydride beside each metal atom, relaxed, undid that and relaxed again, and kept any form that was over 0.04 eV lower with no O–O or metal–metal bond. A wider search can still find lower ones. A sputtered or ALD film isn't made so, and its structure may differ.", "known_errors": "At 30 sites of ten such defects in three compositions, r²SCAN's search was repeated with up to twice the starts and other random shakes. Of their 55 forms, 51 kept their energy within 0.05 eV. The other four differed by 0.3 to 0.5 eV (20 to 35% of r²SCAN's mean gap), two each way, so a search can miss a lower form. In cells four times as large, relaxed again in r²SCAN at the lower cutoff and with no new search, 55 formation energies moved by 0.13 eV, and 39 levels by 0.12 (root mean squares; both about 9% of that gap). Those of charged added O, of two holes and of two trapped electrons moved by up to 0.5. At the same structures, 16 r²SCAN levels differed in VASP by 0.04 eV, and 47 formation energies by 0.08 (root mean squares; 3 and 6% of that gap). From each method's conduction edge, 27 two-electron levels of added O, and of N, F or Cl in an O's place, lay on average 0.60 eV higher in r²SCAN than in the RPA with G₀W₀'s edge, and 0.42 higher in HSE06 (20 and 14% of G₀W₀'s gap). DD-PBE0's and HISS's differed from the RPA's by 2 and 4% of it (root mean squares).", "lab_check": "No energy or level of this defect in an amorphous film was compared with a measurement, so those and their trends with composition are unchecked. We found no sound measured energy of a peroxide of In, Ga or Zn. In crystals, the enthalpies of making Li₂O₂, SrO₂ and BaO₂ from their metals' oxides and O₂ were compared with measured ones, at 298 K and with r²SCAN's harmonic modes. HSE06's were too high by 0.29 eV for each added O (a root mean square; 49% of their size), which misses our bar of 0.2 eV, DD-PBE0's by 49%, HISS's by 41% and r²SCAN's by 27%. HSE06's changes between metals were off by 17% of the measured changes, within our bar of 50%. HSE06's gap of amorphous InGaZnO₄ is 21% under measured ones, and DD-PBE0's and HISS's are 8 to 9% over.", "cell": {"atoms": "Ga12 Zn60 O78", "side_Å": 12.43, "film's_density_g/cm³": 5.27}, "site": "cell 1, site 76, an O that was chosen at random, apart from its cell's others", "cell's_gap_eV": {"r²SCAN": 1.38, "HSE06": 2.58, "DD-PBE0": 3.65, "HISS": 3.5, "HSE06, relaxed": 2.58}, "calculated_static_permittivity_in_the_correction": 11.1, "charges": [{"charge": "0", "starting_structures": "48", "it_is": "a peroxide ion", "bonds": ["O–O at 1.494 Å"], "its_anions": [{"atom": "O", "its_metals_(and_how_many_O_each_has)": "Zn at 2.03 Å (4 O), Zn at 2.04 Å (4 O), Zn at 2.06 Å (4 O)", "Bader_charge_e": -0.74}, {"atom": "O", "its_metals_(and_how_many_O_each_has)": "Zn at 1.93 Å (4 O), Zn at 2.10 Å (4 O)", "Bader_charge_e": -0.66}], "from_the_chosen_site_Å": 3.14, "film's_change": {"furthest_move": "O by 0.70 Å", "move_over_0.5_Å": "2 O and 1 Zn", "bonds_broken": "1 Zn–O", "bonds_made": "2 Zn–O"}, "its_own_atoms'_wavenumbers_cm⁻¹": [833, 444, 405, 356, 311, 235], "to_add_for_a_free_energy_eV": {"against": "0.2 bar of O₂"}}, {"charge": "−1", "starting_structures": "16, of which 3 spread the hole over many atoms", "its_anions": [{"atom": "O", "its_metals_(and_how_many_O_each_has)": "Ga at 1.92 Å (4 O), Zn at 1.96 Å (5 O), Zn at 2.05 Å (4 O)", "Bader_charge_e": -1.12, "spin": 0.28}], "atoms_with_at_least_0.1_of_the_hole's_spin": [{"atom": "O", "its_metals_(and_how_many_O_each_has)": "Zn at 1.91 Å (4 O), Zn at 1.94 Å (4 O), Zn at 1.97 Å (4 O)", "Bader_charge_e": -0.99, "spin": 0.47, "is_the_defect's_own_atom": false}, {"atom": "O", "its_metals_(and_how_many_O_each_has)": "Ga at 1.92 Å (4 O), Zn at 1.96 Å (5 O), Zn at 2.05 Å (4 O)", "Bader_charge_e": -1.12, "spin": 0.28, "from_the_first_Å": 2.31, "is_the_defect's_own_atom": true}], "from_the_chosen_site_Å": 3.82, "film's_change": {"furthest_move": "Ga by 0.87 Å", "move_over_0.5_Å": "1 Ga", "bonds_broken": "1 Ga–O"}, "of_which_the_images'_correction_in_r²SCAN_eV": 0.14, "the_hole_as_it_relaxed_in_HSE06_directly,_with_that_method's_lengths_and_spins": {"its_anions": [{"atom": "O", "its_metals_(and_how_many_O_each_has)": "Ga at 1.92 Å (4 O), Zn at 2.00 Å (5 O), Zn at 2.06 Å (4 O)", "spin": 0.28}], "atoms_with_at_least_0.1_of_the_hole's_spin": [{"atom": "O", "spin": 0.59, "is_the_defect's_own_atom": false}, {"atom": "O", "its_metals_(and_how_many_O_each_has)": "Ga at 1.92 Å (4 O), Zn at 2.00 Å (5 O), Zn at 2.06 Å (4 O)", "spin": 0.28, "from_the_first_Å": 2.23, "is_the_defect's_own_atom": true}], "from_the_chosen_site_Å": 3.88, "from_the_other_charges'_forms_Å": {"0": 2.6, "−2": 1.2}, "film's_change": {"furthest_move": "Ga by 0.87 Å", "move_over_0.5_Å": "1 Ga and 1 O", "bonds_broken": "1 Ga–O"}}}, {"charge": "−2", "starting_structures": "39", "it_is": "an oxide ion", "its_anions": [{"atom": "O", "its_metals_(and_how_many_O_each_has)": "Zn at 1.93 Å (4 O), Zn at 1.97 Å (4 O), Zn at 2.00 Å (4 O), Zn at 2.00 Å (4 O)", "Bader_charge_e": -1.27}], "from_the_chosen_site_Å": 3.29, "film's_change": {"furthest_move": "Zn by 1.80 Å", "move_over_0.5_Å": "7 Zn, 7 O and 1 Ga", "bonds_broken": "8 Zn–O", "bonds_made": "5 Zn–O"}, "its_own_atoms'_wavenumbers_cm⁻¹": [540, 505, 340], "highest_filled_Kohn–Sham_level,_where_it's_over_the_valence_edge_and_lies_at_the_defect,_from_the_conduction_edge_eV": {"r²SCAN": -0.67, "HSE06": -1.83, "DD-PBE0": -2.89, "HISS": -2.7, "HSE06, relaxed": -1.85}, "of_which_the_images'_correction_in_r²SCAN_eV": 0.55, "to_add_for_a_free_energy_eV": {"against": "0.2 bar of O₂"}}], "between_the_charges'_forms_in_r²SCAN_Å": {"0 and −1": 2.5, "0 and −2": 2.0, "−1 and −2": 1.2}, "levels_from_the_conduction_edge_eV": {"(0/−2)": {"r²SCAN": -0.73, "HSE06": -0.92, "DD-PBE0": -1.37, "HISS": -1.35, "HSE06, relaxed": -0.93}, "(0/−1)": {"r²SCAN": -0.79, "HSE06": -0.7, "DD-PBE0": -1.1, "HISS": -0.96, "HSE06, relaxed": -0.72}}, "those_levels_over_the_valence_edge_eV": {"(0/−2)": {"r²SCAN": 0.66, "HSE06": 1.66, "DD-PBE0": 2.28, "HISS": 2.15, "HSE06, relaxed": 1.65}, "(0/−1)": {"r²SCAN": 0.59, "HSE06": 1.88, "DD-PBE0": 2.55, "HISS": 2.53, "HSE06, relaxed": 1.87}}, "stablest_of_these_charges_at_the_conduction_edge,_before_any_hop": {"r²SCAN": "−2", "HSE06": "−2", "DD-PBE0": "−2", "HISS": "−2", "HSE06, relaxed": "−2"}, "those_methods_agree_on_it": true, "notes": ["At charge −2, this is the form into which it settled while its hops were searched, 0.03 eV under the first search's lowest in r²SCAN."], "note_on_the_runs": "A run of rough relaxations has up to four, with the time of all and the steps of the longest.", "run_times": ["rough r²SCAN relaxations of a search, in our DFT code, 48 runs (150 to 151 atoms): 74 to 1,854 s each on 4 vCPUs (AMD EPYC, AMD EPYC 9755, Intel Xeon).", "relaxations with a learned potential, and not DFT, 2 runs (151 atoms): 6 s each on one shared H100.", "r²SCAN relaxation and single point, in our DFT code, 9 runs (150 to 151 atoms): 183 to 618 s each on 8 vCPUs (AMD EPYC, AMD EPYC 9755, Intel Xeon).", "single points in HSE06, DD-PBE0, HISS, with the search for lower states, in our DFT code, 6 runs (151 atoms): 39 to 103 s each on one H100.", "HSE06 relaxation and single point, in our DFT code, 8 runs (151 atoms): 19 to 53 s each on one H100.", "r²SCAN force constants by finite differences, in our DFT code, 4 runs (150 to 151 atoms): 144 to 376 s each on 8 vCPUs (AMD EPYC, AMD EPYC 9755).", "the molecule O₂ in each method, in our DFT code (2 atoms): 270 s on 8 vCPUs (AMD EPYC).", "rough r²SCAN relaxations of a search, in our DFT code (150 atoms): 29 s on 8 vCPUs (AMD EPYC).", "single points in HSE06, DD-PBE0, HISS, with the search for lower states, in our DFT code (150 atoms): 35 s on one H200.", "HSE06 relaxation and single point, in our DFT code (150 atoms): 19 s on one H200.", "single points in r²SCAN, HSE06, DD-PBE0, HISS, with the search for lower states, in our DFT code (150 atoms): 97 s on one H200.", "single points in HSE06, with the search for lower states, in our DFT code (150 atoms): 37 s on one H200."]}